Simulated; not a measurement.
{"formula": "Ba3MgRu2O9", "space_group": "P6_3/mmc", "property": "magnetocrystalline anisotropy and orbital moments", "method": {"name": "r²SCAN with spin–orbit coupling, in the projected form, by second variation", "program": "dft", "known_error": "On insulators with first-row d³ or high-spin d⁵ ions in our tests, it missed the measured anisotropy by up to 0.35 meV per magnetic atom. On eight of those in the DFT code, second variation missed by up to 0.13 meV, which was half of that crystal's measured value, and gave the wrong sign for one with a tiny anisotropy. r²SCAN has no unique form for spins that can tilt. On 60 random magnets with small cells, in the DFT code but with older PAW data and coarser k-meshes, the spin–orbit part in its multicollinear form, which we trust less, differed from the projected form's by a median of 21%, and had the other sign for 6. In the projected form, second variation came within 10% of self-consistent runs for 56 of the 58 of those that had both."}, "notes": ["With 4d and 5d ions we have set three insulators against measurements, whose sizes are uncertain by a factor of two or three. For SrRu₂O₆ and NaOsO₃ r²SCAN gave the measured easy axis, but a smaller size, by up to about five times, or fifteen with canting left out. For (NH₄)₂ReF₆, with rubidium standing in for its ammonium, it gave about twice the size that a powder's susceptibility suggests, and the other sign.", "The anisotropy is for 0 K, and includes the dipolar energy. We haven't tested the orbital moments against measurements.", "An element's sites are numbered as they come in the structure.", "The remaining notes are on the crystal's structure and ground state.", "r²SCAN can choose the wrong magnetic order, or give one to a crystal that really has none."], "caution": "Some of these results are doubtful; see the notes after them.", "values": {"anisotropy_constant_MJ_per_m3": 0.14, "anisotropy_energy_meV_per_magnetic_atom": 0.092, "easy_axis": "c", "direction_is_clear_of_the_known_error": false, "orbital_moments_μB": {"spins along c": {"Ru": -0.012, "O2": 0.006}, "spins along a": {"Ru": -0.013, "O2": 0.005}}}, "structure": {"cell": {"a": 5.773, "c": 14.167}, "sites": [["Ba", "2b", 0, 0, 0.25], ["Ba", "4f", "1/3", "2/3", 0.0905], ["Mg", "2a", 0, 0, 0], ["Ru", "4f", "1/3", "2/3", 0.6536], ["O", "6h", 0.5165, 0.033, 0.25], ["O", "12k", 0.1717, 0.3434, 0.5833]], "relaxed_in": "r²SCAN", "starting_structure": "a calculated one from the Materials Project"}, "ground_state": {"method": "r²SCAN", "program": "dft", "energy_above_hull_meV_per_atom": 0, "magnetic_order": "antiferromagnetic"}, "notes_on_the_results": {"notes": ["In the calculated order, spins are opposed in all of the Ru–Ru pairs at 2.73 Å. The real crystal's pattern can be another.", "Spin–orbit coupling is added to the collinear state by second variation. In r²SCAN the spin moments within atomic spheres are Ru ±1.40, O2 ±0.20 μB. Without spin–orbit coupling, and on a rough k-mesh, the gap is about 1.4 eV.", "The easy axis comes out as c. Spins at right angles to it, along a, cost 0.092 meV per magnetic atom more, so K = 0.145 MJ/m³. In our tests on insulators semilocal functionals have missed by as much as this K, so which direction is easiest is in some doubt.", "In meV per magnetic atom, the energy along a less that along c is made of +0.119 from spin–orbit coupling in second variation and −0.027 from the dipolar fields between the atoms (without a sample's shape). Half the change in each element's spin–orbit energy is Ba +0.010, Mg +0.000, Ru +0.074, O +0.022. That splits what two elements cause together equally between them, and would add up to the first part if second order were exact.", "Orbital moments are means over a site's atoms, projected on orthogonalised (Löwdin) atomic orbitals, in second variation, and positive where parallel to the atom's spin.", "The dipolar part is summed over the spin density of the run without spin–orbit coupling. It leaves out each atom's field on itself, taking an atom to be all the points that lie nearest to it.", "In its projected form, r²SCAN sees the spin density only along the direction that is being tested, so a tilt of the spins away from that direction has no exchange field.", "The finest k-mesh has 256 points, with a smearing of 0.05 eV. The directions are compared by their free energies at that smearing. The PAW data and the cutoff, of 594 eV, are the defaults of the DFT code.", "The remaining notes are on the crystal's structure and ground state.", "Against the structure on which the magnetic orders were first compared, the lowest one's relaxation strains the crystal by up to 1.8% and shifts atoms by up to 0.11 Å.", "Without a U, the gap in r²SCAN of a compound with moments on an open d shell can be several times too narrow.", "The ground state leaves out spin–orbit coupling, which is strong on Ru, and can change or remove the moments, and with them the order and any gap."]}, "run_times": {"this_property": ["r²SCAN single point (30 atoms, 32 k-points, spin-polarised): 27 s on 8 vCPUs (Intel Xeon).", "NumPy and SciPy, dipolar sum over the spin density: 29 s on 8 vCPUs (Intel Xeon).", "r²SCAN single point with force-theorem magnetic anisotropy, continued from the converged state, 2 runs (30 atoms, 32 k-points, spin-polarised): 78 s and 3.4 min (256-point k-mesh for the non-self-consistent bands) on 8 vCPUs (Intel Xeon).", "Together these used 45 vCPU-minutes."]}}